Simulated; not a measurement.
{"formula": "Tl2SbCl5", "space_group": "C2", "property": "Bader charges", "method": {"name": "r²SCAN+rVV10, with Bader's analysis of the density", "program": "our DFT code", "known_error": "In our tests on over 100 crystals, our DFT code's and VASP's mean charges of an element differed by 0.01 e in the median, and by about 0.3 e at most, in perchlorates, where our DFT code's match a calculation with all the electrons."}, "notes": ["Sites are numbered by element in the order of the structure's list, and are given only where an element's atoms differ by 0.05 e or more.", "A Bader charge is not an oxidation state: in a salt it's usually smaller, and in an alloy it also counts how the atoms share the space.", "Our own script averages the atoms' charges, and gives any maximum of the density on a bond between two like atoms of a non-metal or metalloid to those atoms.", "The values leave out spin–orbit coupling.", "The remaining notes are on the crystal's structure and ground state.", "Without spin–orbit coupling, the gap in r²SCAN+rVV10 of a halide of Tl or Pb is typically about 10% too narrow."], "structure": {"cell": {"a": 12.247, "b": 5.737, "c": 8.77, "beta": 116.36}, "sites": [["Tl", "4c", 0.2189, 0, 0.7205], ["Sb", "2a", 0, 0.9749, 0], ["Cl", "2a", 0, 0.3981, 0], ["Cl", "4c", 0.0411, -0.0061, 0.319], ["Cl", "4c", 0.2377, 0.0023, 0.1094]], "relaxed_in": "r²SCAN+rVV10", "starting_structure": "a calculated one from the Alexandria database"}, "values": {"mean_charges_e": {"Tl": 0.77, "Sb": 1.68, "Cl": -0.64}, "charges_of_unlike_sites_e": {"Cl1": -0.59, "Cl2": -0.66, "Cl3": -0.65}, "mean_basin_volumes_Å3": {"Tl": 33.5, "Sb": 20.0, "Cl": 31.9}}, "ground_state": {"method": "r²SCAN+rVV10", "program": "our DFT code", "energy_above_hull_meV_per_atom": 73, "magnetic_order": "none"}, "notes_on_the_results": {"notes": ["The basins leave out 11% of the cell, where the density is under 0.001 electrons per bohr³.", "The remaining notes are on the crystal's structure and ground state.", "The crystal lies 73 meV per atom above another structure of this formula, one built by analogy with a form of K₂SbCl₅, in space group P2_1/c."]}, "run_times": {"this_property": ["Our DFT code, r²SCAN+rVV10 single point with Bader charges (8 atoms, 180 k-points): 7 s on 16 vCPUs (AMD EPYC)."]}}